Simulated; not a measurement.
{"step": "CC(CF3)O* → CF3CO* + C*", "face": "Ir(100)", "about": "Part of a network of reactions for the thermal atomic layer deposition of Ir on itself. The slab was cut from the crystal at rev-vdW-DF2's lattice (a = 3.859 Å), and is 7.7 Å thick, with its lowest 60% of atoms held. In rev-vdW-DF2 its surface energy is 22% above that of the lowest face that was tried, (111). In rev-vdW-DF2's tests of this slab with Cl, CO and an adatom, a finer k-mesh than the energies' moved an energy of adsorption by up to 0.009 eV (0.5%), a wider cell (where the site was the same) by 0.02 eV (0.9%), and more held layers by 0.06 eV (3.3%), where the percentages are of those energies' mean size. This face is as it was cut. A real clean Ir(100) takes on a denser, nearly hexagonal top layer, which many adsorbates undo, and which wasn't calculated.", "method": "Plane-wave PAW DFT in our DFT code. rev-vdW-DF2 made the structures and vibrations, from starts that learned potentials proposed, and r²SCAN+rVV10, optB88-vdW and RPBE are single points on those structures. optB88-vdW is close kin to rev-vdW-DF2, so their agreement shows little, and RPBE has no dispersion, so it binds large fragments too weakly. A star marks what is adsorbed. Each fragment is alone in its cell on a clean face, where a film that grows is crowded and rough. Energies are electronic, with no zero-point energy unless they say so. The slab is Ir80, with its lowest 48 atoms held, in a cell of 1.19 nm² by 25 Å, with a dipole correction. Its k-mesh is 2×2 shifted for structures and 3×3 shifted for energies, which are extrapolated from a Gaussian smearing of 0.2 eV. Each energy had a search for lower electronic states. rev-vdW-DF2's also tested for a magnet, and the other methods have spin only where it found one. Wavenumbers are with the slab held still, so by the reduced mass the stretch of a bond to one of its atoms is too low, by up to about half where that atom is much the lighter. Reactants and products are each at their lowest found, and apart, from runs that aren't among those timed here. Atoms count as bonded within 1.22 times the sum of their covalent radii plus 0.1 Å, and hollows of different stacking aren't told apart.", "search": "The learned potential PET-MAD began 18 scans and 40 guesses with the bonds half made, and refined the lowest, which it also tried at 24 other places. Another learned potential climbed from 32 copies of the lowest tops. DFT tried 2 of the lowest paths, and a lower one may exist. Moves between sites and conformers are taken to be faster than the step. One calculator jumped between all these structures, which is the likely cause of any warning on its trajectory's energy.", "known_errors": ["Against 15 barriers of small molecules on Ru, Rh, Ir and NiAl, derived from measurements (three are those of functionals that match molecular beams, one of them RPBE), the mean absolute error was 0.41 eV (46% of the mean size) in rev-vdW-DF2, 0.50 (55%) in r²SCAN+rVV10, 0.35 (39%) in optB88-vdW and 0.16 (18%) in RPBE. On average rev-vdW-DF2 put the 7 from the gas 0.56 eV (77%) too low, the 5 splittings on the surface 0.29 eV (31%) too low and the 3 recombinations 0.28 eV (22%) too high. In rev-vdW-DF2, 29 differences between them of over 0.2 eV (0.87 on average) were 58% off, and 86% had the right sign. So rev-vdW-DF2 missed our pass mark (0.2 eV and 25%, with differences under 50% off and 85% right in sign). RPBE met it. Trends between faces are barely tested. No measured case had a halogen, a precursor or a large ligand, or was on Mo or a silicide.", "A random 162 steps were searched again on PET-MAD alone, about three times as hard and from another seed. In rev-vdW-DF2 its top was over 0.1 eV lower (about 14% of a typical barrier) in 24, and that much higher in 11. Only 10 of the lower ones were converged saddles that lead to the products, and those were at most 0.5 eV lower.", "As a test of the program alone, VASP made r²SCAN+rVV10 single points on the same structures for 1099 steps of smaller fragments without spin. Its barriers differed from our DFT code's by a mean 0.004 eV (0.6% of their mean size), and by at most 0.03."], "outcome": "The top is a saddle that was converged on DFT's forces, with a negative curvature along its mode. DFT relaxations from its two sides gave the structures before and after it. Those could stop at 0.05 eV/Å, so either may be a shelf and no true minimum.", "top_above_the_reactants_eV": {"rev-vdW-DF2": 0.87, "r²SCAN+rVV10": 0.9, "optB88-vdW": 0.88, "RPBE": 0.83, "range": "0.07 eV, 8% of their mean size (0.03 eV without RPBE)"}, "reaction_energy_eV": {"rev-vdW-DF2": -0.89, "r²SCAN+rVV10": -1.04, "optB88-vdW": -0.82, "RPBE": -0.73, "range": "0.31 eV, 36% of their mean size (0.22 eV without RPBE)", "signs": "agree"}, "rates": {"about": "By transition-state theory, at kT/h over the highest in free energy of the top and the two sides, with no tunnelling, diffusion or count of equivalent paths. Where two fragments meet, a constant is per site, and is to be multiplied by both coverages. The adsorbate's atoms vibrate harmonically on a rigid slab, with imaginary modes and those under 50 cm⁻¹ raised to that, which understates the entropy of what is loosely bound.", "°C": [200, 300, 400], "forward": {"rev-vdW-DF2_zero_point_change_to_the_top_eV": -0.05, "rev-vdW-DF2_prefactor_over_the_top_at_300_°C_per_s": "6.8e+12", "log10_rate_constant_per_s": {"rev-vdW-DF2": [4.0, 5.6, 6.7], "r²SCAN+rVV10": [3.7, 5.4, 6.5], "optB88-vdW": [3.9, 5.5, 6.7], "RPBE": [4.5, 6.0, 7.0], "range": [0.8, 0.6, 0.5], "range_without_RPBE": [0.3, 0.2, 0.2]}}, "backward": {"rev-vdW-DF2_zero_point_change_to_the_top_eV": 0.0, "rev-vdW-DF2_prefactor_over_the_top_at_300_°C_per_s": "1.2e+13", "log10_rate_constant_per_s": {"rev-vdW-DF2": [-5.7, -2.4, 0.0], "r²SCAN+rVV10": [-7.6, -3.9, -1.4], "optB88-vdW": [-4.9, -1.8, 0.5], "RPBE": [-3.5, -0.6, 1.5], "range": [4.1, 3.3, 2.9], "range_without_RPBE": [2.7, 2.1, 1.9]}}}, "in_rev-vdW-DF2": {"apart": {"CC(CF3)O*": "C to 3 Ir; C to 1 Ir; O to 1 Ir", "C*": "C to 4 Ir", "CF3CO*": "O to 2 Ir; C to 2 Ir"}, "along_the_path": {"before": {"eV_against_the_top_on_the_structures_mesh": -0.88, "parting_C1–C2_Å": 1.46, "bonded": "C to 3 Ir; C to 1 Ir; O to 1 Ir"}, "top": {"eV_against_the_top_on_the_structures_mesh": 0.0, "parting_C1–C2_Å": 2.01, "bonded": "C to 3 Ir; C to 1 Ir; O to 1 Ir"}, "after": {"eV_against_the_top_on_the_structures_mesh": -0.96, "parting_C1–C2_Å": 2.77, "bonded": "C to 5 Ir; C to 1 Ir; O to 1 Ir"}}, "at_the_top": {"bonds_to_the_slab_Å": {"C1–Ir(s)": [1.9, 2.0, 2.15], "C2–Ir(s)": [2.02], "O3–Ir(s)": [2.12]}, "own_bonds_Å": {"C2–O3": 1.27, "C2–C4": 1.54, "C4–F5": 1.35, "C4–F6": 1.34, "C4–F7": 1.34}, "bader_charge_e": -0.81, "bader_charges_e": {"C1": -0.46, "C2": 0.71, "O3": -1.0, "C4": 1.8, "F5": -0.61, "F6": -0.64, "F7": -0.61}, "work_function_eV": {"clean": 5.81, "with_it": 6.0}, "d_band_centre_of_the_bonded_atoms_when_clean_eV": -2.02, "largest_move_of_a_slab_atom_Å": 0.21, "wavenumbers_cm-1": "341i 31 45 69 162 215 243 253 316 407 459 484 539 560 673 705 890 1087 1134 1170 1349", "structure_Å": "C1 0.00 0.00 0.96; C2 -1.72 -0.18 1.99; O3 -2.07 1.04 2.08; C4 -1.64 -0.95 3.32; F5 -2.90 -1.24 3.72; F6 -0.95 -2.10 3.19; F7 -1.05 -0.21 4.28; Ir(s) -1.68 -1.09 0.19; Ir(s) 1.12 -1.26 0.10; Ir(s) 0.96 1.54 0.12; Ir(s) -1.79 1.73 0.10"}}, "run_times": ["a search for a fragment's poses with the learned potential PET-MAD (87 atoms): 595 s on 16 vCPUs (AMD EPYC).", "a search for a step's saddles with the learned potential PET-MAD (87 atoms): 1,134 s on 16 vCPUs (Intel Xeon).", "rev-vdW-DF2 search for a saddle and its ends in our DFT code, with the learned potential PET-MAD choosing the steps (87 atoms): 722 s on 16 vCPUs (AMD EPYC).", "rev-vdW-DF2 relaxation of a slab in our DFT code (80 atoms): 58 s on 16 vCPUs (Intel Xeon).", "rev-vdW-DF2 single point on a slab in our DFT code, with a search for lower electronic states, 3 runs (80 to 87 atoms): 29 to 773 s each on 16 vCPUs (AMD EPYC, Intel Xeon).", "r²SCAN+rVV10 single point on a slab in our DFT code, with a search for lower electronic states, 2 runs (80 to 87 atoms): 193 to 199 s each on 16 vCPUs (AMD EPYC).", "optB88-vdW single point on a slab in our DFT code, with a search for lower electronic states, 2 runs (80 to 87 atoms): 49 to 71 s each on 16 vCPUs (AMD EPYC).", "RPBE single point on a slab in our DFT code, with a search for lower electronic states, 2 runs (80 to 87 atoms): 56 to 106 s each on 16 vCPUs (AMD EPYC, Intel Xeon).", "searches for saddles and their ends with a learned potential, and not DFT (87 atoms): 14 s on one shared H100.", "rev-vdW-DF2 force constants of an adsorbate by finite differences in our DFT code, 2 runs (87 atoms): 719 to 1,049 s each on 16 vCPUs (Intel Xeon)."]}